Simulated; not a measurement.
{"formula": "BeSiAsP", "space_group": "I2_12_12_1", "property": "point defect", "of": {"defect": "O on P's site"}, "method": {"name": "HSE06 supercell at one k-point, with the atoms held where r²SCAN left them after a search in PBEsol, and corrected for its size", "program": "VASP 6.6.1, with our DFT code for the band gap and the permittivities, and pydefect 0.10.1 for the correction"}, "notes": ["Charges from +1 to −3 were calculated, in a supercell of 48 atoms whose images lie 9.8 Å apart. There, at one mean-value k-point, away from Γ, VASP relaxed 16 defect structures with PBEsol, and then, with r²SCAN, the best at each charge that the defect held. A relaxation stops, often at its first step in the second functional, once it is predicted to gain under 4 meV more in the first or 8 meV in the second, and that gain is counted. One that runs out of steps may have up to 50 meV left. The size correction (after Kumagai and Oba) uses a static permittivity of 10.1 to 10.5 by axis.", "Only the nearest neighbours are listed, so longer bonds may be left out.", "The remaining notes are on the crystal's structure and ground state.", "The gap in r²SCAN is typically 20 to 30% too narrow, by our tests."], "caution": "Some of these results are doubtful; see the notes after them.", "values": {"host_band_gap_eV": 1.53, "stable_charges": [1, -1], "transition_levels": [{"charges": "+1/-1", "above_valence_band_eV": 1.23, "below_conduction_band_eV": 0.3}]}, "structure": {"cell": {"a": 5.221, "b": 5.233, "c": 10.416}, "sites": [["Be", "4c", 0, 0.25, 0.119], ["Si", "4c", 0, 0.25, 0.6213], ["As", "4a", 0.7692, 0, 0.25], ["P", "4b", 0.25, 0.0107, 0]], "relaxed_in": "r²SCAN", "starting_structure": "a calculated one from the Open Quantum Materials Database"}, "ground_state": {"method": "r²SCAN", "program": "our DFT code", "energy_above_hull_meV_per_atom": 8, "magnetic_order": "none"}, "notes_on_the_results": {"notes": ["VASP then ran HSE06 on three of the defect's structures and on the perfect cell, with the atoms held. Those are the states that were stable in r²SCAN or might become so, and the hybrid hasn't tested any other charge. The valence-band top is the perfect cell's highest level, moved by r²SCAN's step from its k-point to the true top, and the gap of 1.5 eV is HSE06's by our DFT code.", "As the Fermi level rises through the gap, the defect's charge goes from +1 to −1. (+1/−1) lies 1.23 eV above the valence-band top and 0.30 eV below the conduction-band bottom. It takes more than one electron at once (negative U), and there the charge 0 lies 0.25 eV higher by a hydrogen-like estimate.", "Counting from the valence-band top, the study from r²SCAN's energies, in the same gap, has (+1/−1) at 1.16 eV.", "At a charge of +1, it has 2 Si at 1.71 Å, where P had 2 Be at 2.19 Å and 2 Si at 2.27 Å (of which 2 Be are now 3.08 to 3.25 Å away), and lies 0.8 Å off the site. At a charge of −1, it has 2 Be at 1.64 Å and 1 Si at 1.79 Å, where P had 2 Be at 2.19 Å and 2 Si at 2.27 Å (of which 1 Si is now 2.87 Å away), and lies 0.7 Å off the site, and one Si atom has moved 0.7 Å towards the defect's site.", "Another form of this crystal is 5 meV per atom lower, so this one may be unstable to a distortion that this supercell can't hold."], "on_the_method": {"known_error": "Twenty donors' levels were 0.13 eV from measured ones on average, but the eight deeper than 0.1 eV were 0.3 off and the worst 1.2."}}, "run_times": {"this_property": ["Our DFT code, r²SCAN single point (8 atoms, 72 k-points): 6 s on 4 vCPUs (AMD EPYC).", "Our DFT code, HSE06 single point with band energies, 2 runs (8 atoms, 5×5×5 k-mesh): 47 s (bands at 2 k-points) and 49 s (bands at 1 k-point) on 16 vCPUs (AMD EPYC).", "Our DFT code, r²SCAN single point with band energies (8 atoms, 128 k-points, bands at 4 k-points): 9 s on 4 vCPUs (AMD EPYC).", "Our DFT code, r²SCAN DFPT Γ-point phonons, permittivity and Born charges with their ground state (8 atoms, 144 k-points, 9×9×9 k-mesh for the density and further k-points of its own for the field's response): 36 s on 16 vCPUs (AMD EPYC).", "pydefect, finite-size charge corrections, 19 runs: 2 to 3 s each on 4 vCPUs (AMD EPYC), summing to 40 s.", "Its runs, timed or not, include those on the perfect crystal, and the semilocal search for the defect's structures."]}}